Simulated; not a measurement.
{"formula": "Sr2CaPN", "space_group": "P4/mmm", "property": "lattice thermal conductivity", "of": {"temperature_K": 300}, "method": {"name": "harmonic phonons by finite displacements in r²SCAN", "program": "Our DFT code for the forces and phonopy 4.13 for the interpolation, with our own scripts for the force constants and sums", "known_error": "In our tests of r²SCAN, 11 of 136 crystals with a measured structure had an imaginary mode, and in 7 crystals whose lowest mode was at 20i to 73i cm⁻¹, VASP's lay within 9 cm⁻¹ of it."}, "caution": "Some of these results are doubtful; see the notes after them.", "structure": {"cell": {"a": 5.053, "c": 4.723}, "sites": [["Sr", "2e", 0, 0.5, 0.5], ["Ca", "1a", 0, 0, 0], ["P", "1c", 0.5, 0.5, 0], ["N", "1b", 0, 0, 0.5]], "relaxed_in": "r²SCAN", "starting_structure": "a calculated one from the Alexandria database"}, "values": {"conductivity_W_per_m_K": null}, "ground_state": {"method": "r²SCAN", "program": "our DFT code", "energy_above_hull_meV_per_atom": 64, "magnetic_order": "none"}, "notes_on_the_results": {"notes": ["No conductivity was calculated, since the Boltzmann equation needs every phonon to be real.", "There are imaginary modes at 7 of the 10 wavevectors that were calculated. The lowest calculated mode is 81i cm⁻¹ at A. It has 55% of its kinetic energy on Ca and 35% on Sr. Ca moves furthest. So the crystal would distort at 0 K, unless zero-point motion prevents it. Heat can make such a structure stable, which harmonic phonons can't show.", "The remaining notes are on the crystal's structure and ground state.", "At its size, the gap in r²SCAN is typically 20 to 40% too narrow, by our tests, and can be under half the real one."]}, "run_times": {"this_property": ["Our DFT code, r²SCAN single point, 9 runs (5 atoms, 512 k-points): 15 to 33 s each on 4 vCPUs (AMD EPYC), summing to 4.5 min.", "Our DFT code, r²SCAN single point, 27 runs: from 14 s (10 atoms, 256 k-points) to 39 s (20 atoms, 128 k-points) on 16 vCPUs (AMD EPYC), summing to 12 min.", "Our DFT code, r²SCAN DFPT permittivity and Born charges with their ground state (5 atoms, 320 k-points, 1,100-point k-mesh for the density and further k-points of its own for the field's response): 18 s on 16 vCPUs (AMD EPYC).", "phonopy, phonon spectrum and thermal properties from given force constants (5 atoms): 1 s on 4 vCPUs (AMD EPYC).", "phonopy, phonon density of states from given force constants (5 atoms): 2 s on 4 vCPUs (AMD EPYC).", "Together these used 3.6 vCPU-hours."]}}